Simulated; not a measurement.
{"formula": "C17H15BrN2O3", "space_group": "P-1", "property": "orbital make-up of the electronic states", "method": {"name": "r²SCAN+rVV10, with Löwdin's projections of the states", "program": "our DFT code", "known_error": "In our tests on 61 crystals, our DFT code and VASP agreed within 0.05 eV on a centre and 1 point on a share nine times in ten, but another choice of orbitals often changes a share by 10 to 60% of itself, and typically moves a centre by 0.1 eV, or by 0.3 for an early metal's d and 0.7 for a metal's p."}, "notes": ["Our DFT code projects the states on free atoms' orbitals, made orthogonal by Löwdin's method, and our own script averages over energy, so counts and shares are approximate.", "A shell's centre is the mean energy of the middle 80% of its filled states, over all its element's atoms, and its marks are the means around their 10% and 90% points. Its count includes its share of the bonds, so a formally empty shell has one too.", "Energies are from the valence-band top, and states are counted down to −12 eV. A shell may have gaps between its marks, so its centre is a mean and needn't be a level. Weight in a distant band can pull a mark far out, and the centre too.", "The shares of the highest filled and the lowest empty state are means over any states that are degenerate with them. Those within 0.3 eV can differ, since a flatter band nearby can outweigh that state.", "The rest of the states lies in shells that aren't named, such as most elements' outer s, or in no orbital, as between the atoms.", "These states are calculated without spin–orbit coupling, which would split Br 4p.", "The remaining notes are on the crystal's structure and ground state.", "In a crystal of molecules, the gap in r²SCAN+rVV10 was typically 35 to 45% narrower than by G₀W₀ in our tests."], "caution": "Some of these results are doubtful; see the notes after them.", "values": {"filled_shells": {"C 2p": {"electrons_per_atom": 2.7, "centre_eV": -4.8, "lower_mark_eV": -9.1, "upper_mark_eV": -0.9}, "H 1s": {"electrons_per_atom": 0.7, "centre_eV": -5.45, "lower_mark_eV": -9.3, "upper_mark_eV": -2.7}, "O 2p": {"electrons_per_atom": 4.4, "centre_eV": -3.67, "lower_mark_eV": -7.5, "upper_mark_eV": -0.7}, "N 2p": {"electrons_per_atom": 3.2, "centre_eV": -5.41, "lower_mark_eV": -10.1, "upper_mark_eV": -0.4}, "Br 4p": {"electrons_per_atom": 5.0, "centre_eV": -2.54, "lower_mark_eV": -5.6, "upper_mark_eV": -1.0}}, "shares_within_0.3_eV_of_the_valence_band_top_percent": {"C 2p": 61, "N 2p": 18, "O 2p": 12, "Br 4p": 7, "H 1s": 1, "the rest": 1}, "shares_within_0.3_eV_of_the_conduction_band_bottom_percent": {"C 2p": 76, "O 2p": 11, "N 2p": 2, "H 1s": 1, "the rest": 10}, "shares_of_the_highest_filled_state_percent": {"C 2p": 63, "N 2p": 18, "O 2p": 12, "Br 4p": 6, "the rest": 1}, "shares_of_the_lowest_empty_state_percent": {"C 2p": 74, "O 2p": 11, "N 2p": 2, "H 1s": 2, "the rest": 11}}, "structure": {"cell": {"a": 7.713, "b": 9.487, "c": 11.29, "alpha": 87.8, "beta": 79.83, "gamma": 71.97}, "sites": [["C", "2i", 0.0096, 0.2255, 0.3989], ["C", "2i", 0.0291, 0.6209, 0.597], ["C", "2i", 0.0464, 0.9164, 0.264], ["C", "2i", 0.0573, 0.4528, 0.3143], ["C", "2i", 0.1375, 0.146, 0.3048], ["C", "2i", 0.1703, 0.7701, 0.8694], ["C", "2i", 0.1871, 0.3712, 0.2203], ["C", "2i", 0.1992, 0.087, 0.8439], ["C", "2i", 0.2041, 0.9824, 0.2741], ["C", "2i", 0.2271, 0.2188, 0.2159], ["C", "2i", 0.3268, 0.9799, 0.1492], ["C", "2i", 0.3233, 0.8857, 0.3597], ["C", "2i", 0.3266, 0.9374, 0.4727], ["C", "2i", 0.4251, 0.7392, 0.3254], ["C", "2i", 0.4298, 0.8437, 0.5505], ["C", "2i", 0.4677, 0.3008, 0.4843], ["C", "2i", 0.4703, 0.3527, 0.5976], ["H", "2i", 0.0257, 0.5723, 0.3179], ["H", "2i", 0.0605, 0.8282, 0.531], ["H", "2i", 0.128, 0.5578, 0.5229], ["H", "2i", 0.1139, 0.6931, 0.9254], ["H", "2i", 0.1222, 0.1932, 0.8896], ["H", "2i", 0.2004, 0.7352, 0.775], ["H", "2i", 0.2902, 0.1069, 0.7639], ["H", "2i", 0.2493, 0.0502, 0.5016], ["H", "2i", 0.2948, 0.7756, 0.9], ["H", "2i", 0.2797, 0.0136, 0.9043], ["H", "2i", 0.3863, 0.3725, 0.4237], ["H", "2i", 0.3911, 0.4655, 0.6259], ["H", "2i", 0.4226, 0.1406, 0.0517], ["H", "2i", 0.4219, 0.6975, 0.2381], ["H", "2i", 0.4313, 0.8856, 0.6382], ["O", "2i", 0.0274, 0.9104, 0.8879], ["O", "2i", 0.0273, 0.8078, 0.3201], ["O", "2i", 0.4002, 0.8722, 0.0813], ["N", "2i", 0.0739, 0.015, 0.8094], ["N", "2i", 0.3436, 0.1176, 0.1287], ["Br", "2i", 0.3063, 0.4676, 0.0962]], "relaxed_in": "r²SCAN+rVV10", "starting_structure": "a measured one from the Crystallography Open Database"}, "ground_state": {"method": "r²SCAN+rVV10", "program": "our DFT code", "energy_above_hull_meV_per_atom": 284, "magnetic_order": "none"}, "notes_on_the_results": {"notes": ["What a shell has below the lowest energy that is counted, as in the 2s bands of N, O and F, is left out, so its count can be short. That limit may run through a band here, so the marks and centres of N 2p may depend on it.", "The remaining notes are on the crystal's structure and ground state.", "Its volume ends 5% smaller than in the measured structure from which it began. The calculation leaves out thermal and zero-point expansion."]}, "run_times": {"this_property": ["Our DFT code, r²SCAN+rVV10 single point with density of states (76 atoms, 36 k-points, 240-point k-mesh for the density of states): 5.3 min on 16 vCPUs (Intel Xeon)."]}}